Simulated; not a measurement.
{"material": "amorphous Hf₇₈Mg₂₂ oxide", "nominal_atomic_percent": {"Hf": 28.06, "Mg": 7.91, "O": 64.03}, "how_its_cells_were_made": "The learned potential PET-MAD-S 1.6 cooled 6 melts of about 100 atoms (starting temperature 4200 to 4400 K) at 93 to 280 K/ps, with its pressure corrected to DFT's, to 45% of their starting temperature, and then to 300 K in a few ps. VASP, in r²SCAN+rVV10 without spin, then relaxed each glass's atoms and volume at 0 K. Springs kept the hot anions from pairing. So fast a quench leaves more disorder than a real glass has, and the composition may really crystallise or unmix.", "cell": "Number 6 of 6. One cell's values scatter about the glass's.", "atoms_in_the_cell": {"Hf": 28, "Mg": 8, "O": 64}, "structure": {"method": "A learned potential's quench, last relaxed in r²SCAN+rVV10 by our DFT code.", "cubic_cell_side_angstrom": 10.562, "positions_angstrom": {"Hf": [[7.66, 5.03, 3.14], [7.86, 9.82, 0.47], [9.04, 7.64, 4.65], [0.4, 3.59, 3.2], [5.46, 0.95, 8.13], [3.69, 9.71, 5.29], [9.11, 7.47, 8.55], [6.56, 7.18, 6.17], [9.3, 3.98, 0.2], [5.74, 2.01, 5.07], [1.88, 6.82, 3.73], [5.2, 7.37, 2.52], [8.55, 1.68, 2.8], [2.31, 8.71, 0.84], [0.71, 10.09, 3.7], [1.52, 5.7, 9.12], [8.89, 1.67, 8.26], [4.72, 4.32, 8.25], [3.32, 1.08, 2.35], [3.9, 8.08, 8.25], [0.28, 0.73, 0.45], [2.19, 2.65, 9.2], [4.62, 4.95, 4.67], [3.14, 4.13, 1.57], [6.6, 6.28, 9.97], [1.02, 10.44, 7.94], [9.94, 6.98, 1.29], [6.25, 2.46, 0.42]], "Mg": [[7.38, 4.4, 6.75], [1.22, 7.78, 6.52], [6.33, 10.01, 3.39], [10.1, 5.02, 6.21], [5.14, 9.51, 10.53], [8.29, 10.11, 6.01], [2.33, 2.94, 6.1], [9.79, 2.26, 5.5]], "O": [[10.02, 0.72, 6.79], [8.97, 3.48, 3.89], [8.07, 2.81, 9.73], [7.4, 0.59, 7.49], [8.29, 8.15, 6.82], [7.05, 0.89, 1.75], [5.53, 5.32, 6.47], [2.48, 0.47, 4.25], [6.92, 8.31, 9.74], [0.36, 1.61, 9.1], [2.22, 2.8, 2.82], [6.31, 8.9, 1.67], [1.5, 10.44, 1.89], [1.37, 9.87, 9.91], [10.44, 1.42, 3.83], [4.0, 3.12, 5.15], [4.9, 0.52, 6.22], [1.11, 6.92, 0.1], [5.98, 2.91, 7.15], [7.6, 1.03, 4.54], [9.83, 9.42, 4.86], [6.39, 3.78, 4.23], [1.93, 8.63, 4.71], [3.81, 7.98, 10.32], [5.95, 4.27, 9.9], [9.09, 0.29, 9.84], [4.35, 2.38, 9.13], [4.55, 2.63, 1.49], [1.53, 5.19, 2.52], [7.25, 8.68, 4.75], [9.4, 10.47, 1.89], [4.74, 8.82, 3.89], [4.46, 9.95, 8.73], [6.34, 0.6, 10.04], [4.95, 8.24, 6.53], [6.06, 6.42, 4.12], [2.99, 4.57, 10.19], [0.71, 3.66, 5.23], [2.69, 4.17, 7.75], [4.97, 0.93, 3.6], [3.06, 6.07, 5.07], [4.31, 5.26, 2.65], [9.31, 8.37, 0.04], [2.52, 9.36, 7.05], [10.13, 2.48, 1.44], [0.46, 4.03, 9.75], [3.15, 7.54, 2.3], [0.25, 6.62, 5.1], [2.16, 1.88, 0.46], [9.65, 4.99, 1.98], [3.81, 10.12, 1.2], [0.55, 8.11, 2.51], [9.01, 3.33, 6.97], [4.93, 6.32, 8.75], [7.58, 3.43, 1.68], [2.35, 6.92, 7.85], [6.51, 6.09, 1.45], [7.48, 6.12, 7.99], [8.73, 5.91, 10.27], [10.4, 6.02, 7.93], [10.56, 8.69, 7.82], [2.25, 1.52, 7.47], [8.57, 7.03, 2.85], [8.22, 5.77, 5.31]]}}, "density": {"method": "The volume that VASP's r²SCAN+rVV10 gave after the learned potential's quench.", "known_error": "It was 4% from the measured density (root mean square) in 45 oxide glasses and dense films.", "g_per_cm3": 8.76}, "thermal_conductivity": {"method": "Calculated by the harmonic theory of Allen and Feldman, in r²SCAN+rVV10 without spin, by our plane-wave PAW DFT code. That relaxed the cell's atoms again at its volume, to 0.003 eV/Å, and found its force constants by perturbation theory, at 500 eV and Γ. They were interpolated to 4×4×4 wavevectors, with the long-ranged forces of the Born charges. A mode's diffusivity sums its couplings to the others by the heat flux, and we gave that sum's delta function a Gaussian's standard deviation of 1.2 meV, which is four spacings of the lower half of the modes. The modes have Bose–Einstein statistics, and the structure is frozen at every temperature. Anharmonicity, the long free paths of sound waves, any electrons' heat and a film's interfaces are left out.", "known_error": "It usually reads low, and it failed its check on films. For about 55 bulk oxide glasses at room temperature, it gave a median 0.8 of the measured value, and 0.65 to 1.1 for eight in ten. About a quarter of those were measured as diffusivities, which we multiplied by our own heat capacities. For 19 oxide and nitride films the median was 0.8 too, but that range was 0.5 to 1.6, and it predicted the changes between one laboratory's films no better than assuming none. In–Zn and In–Ga–Zn oxides read 0.45 to 0.75, and no oxide of Hf or Zr could be checked. Other temperatures are nearly unchecked, and the cold values can be much lower still, as Si₃N₄'s was at 100 K.", "at_300_k_w_per_m_k": 0.884, "along_x_y_and_z_at_300_k_w_per_m_k": [0.91, 0.906, 0.837], "by_temperature_w_per_m_k": {"100 K": 0.425, "150 K": 0.595, "200 K": 0.725, "250 K": 0.818, "300 K": 0.884, "400 K": 0.967, "500 K": 1.01, "600 K": 1.04}}, "dielectric_response": {"method": "Perturbation theory in r²SCAN+rVV10 by our DFT code, on a shifted 2×2×2 mesh, with the ions' part from the harmonic modes at Γ. One soft mode can dominate that part in a cell.", "known_error": "These weren't themselves checked against measurements. In 356 oxide cells both constants were a median 2% above those of a method in VASP, whose static constant erred by about 25% against measured oxides. That one was 1.6 to 1.8 times too high for five of nine films with much La or Zr, and only 0.4 to 0.6 of the four highest measured constants, those of Nb₂O₅, SrTa₂O₆, LaLuO₃ and a bismuth borate.", "electronic_dielectric_constant": 4.24, "static_dielectric_constant": 19.7, "mean_born_charges_e": {"Hf": 4.97, "Mg": 2.2, "O": -2.45}}, "notes_on_the_results": {"remarks": ["2 of the 6 melts showed Bragg peaks at first, and ended amorphous only when cooled again, faster."]}, "run_times": ["r²SCAN+rVV10 relaxation, perturbation theory with a field and Allen–Feldman sums in our DFT code (100 atoms): 975 s on 16 vCPUs (AMD EPYC)."]}